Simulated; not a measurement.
{"formula": "Fe3(PO4)2", "space_group": "P2_1/c", "property": "dielectric response", "method": {"name": "r²SCAN+U (U = 2.5 eV on Fe) finite displacements for the vibrations and the Born charges, by forces and Berry phases, and HSE06 perturbation theory for the electronic permittivity, at 0 K, in its magnetic order and averaged over that order's domains", "program": "dft", "known_error": "In our tests of this method on magnetic insulators in which HSE06 gave a value, most of them with a U, the electronic permittivity was typically 5% from the measured one (12 crystals, whose mean errors reached 10%), and the static one typically 7% (15, many measured at room temperature, whose mean errors reached 21%)."}, "notes": ["Perturbation theory here doesn't take r²SCAN with spin, so the electronic permittivity is HSE06's, on the same structure.", "The indices and the reflectance, at normal incidence, hold well below the gap and above the vibrations, and the polarisability is by Clausius and Mossotti's relation. A single permittivity is a mean over directions, and the single index and the reflectance follow from the mean electronic permittivity. The principal indices are listed lowest first, and the birefringence is their spread.", "Tensors have x along a and y in the plane of a and b, and a Born tensor is that of the atom at its site's listed position, with a row for each direction of the field. An element's sites are numbered in the structure's order.", "The listed frequencies are harmonic, at Γ and transverse, with each degenerate set given once. Stability away from Γ wasn't calculated.", "The remaining notes are on the crystal's structure and ground state.", "In our tests on oxides, the gap in r²SCAN with a U missed measured ones by 0.5 eV on average, and was about as often too wide as too narrow.", "r²SCAN+U can choose the wrong magnetic order, or give one to a crystal that really has none."], "caution": "The crystal's structure or ground state is in some doubt; see the notes after the results.", "values": {"static_permittivity": 7.23, "electronic_permittivity": 3.01, "ionic_permittivity": 4.22, "refractive_index": 1.73, "principal_refractive_indices": [1.692, 1.749, 1.76], "birefringence": 0.068, "reflectance_below_the_gap": 0.072, "electronic_polarisability_Å3_per_formula_unit": 14.5, "static_permittivity_tensor": [[6.78, 0, -0.75], [0, 7.5, 0], [-0.75, 0, 7.4]], "electronic_permittivity_tensor": [[2.97, 0, -0.12], [0, 3.06, 0], [-0.12, 0, 3.0]], "born_charges_e": [{"site": "Fe1", "mean": 2.21, "tensor": [[1.91, -0.15, -0.51], [-0.05, 2.82, -0.13], [-0.66, -0.02, 1.92]]}, {"site": "Fe2", "mean": 2.44, "tensor": [[2.62, 0.01, 0.01], [-0.11, 2.15, 0.01], [0.02, -0.1, 2.54]]}, {"site": "P", "mean": 3.52, "tensor": [[3.45, 0.14, -0.45], [-0.12, 3.67, -0.02], [-0.3, 0.1, 3.42]]}, {"site": "O1", "mean": -1.8, "tensor": [[-2.13, 0.08, -0.31], [0.15, -1.66, 0.06], [-0.21, 0.02, -1.62]]}, {"site": "O2", "mean": -1.74, "tensor": [[-1.22, -0.31, 0.29], [-0.27, -2.55, -0.14], [0.28, -0.09, -1.44]]}, {"site": "O3", "mean": -1.69, "tensor": [[-1.29, 0.25, 0.03], [0.25, -1.47, -0.07], [0, -0.15, -2.32]]}, {"site": "O4", "mean": -1.83, "tensor": [[-2.39, -0.05, 0.67], [0.15, -1.55, 0.35], [0.54, 0.41, -1.54]]}], "infrared_active_frequencies_cm-1": [79, 123, 137, 141, 148, 170, 175, 190, 192, 212, 219, 229, 245, 250, 266, 287, 302, 311, 320, 325, 352, 427, 439, 495, 505, 516, 519, 566, 575, 602, 622, 906, 920, 960, 974, 1045, 1048, 1056, 1135], "permittivity_that_each_adds": [0.0, 0.01, 0.02, 0.02, 0.03, 0.19, 0.03, 0.0, 0.35, 0.0, 0.04, 0.0, 0.65, 0.45, 0.71, 0.05, 0.28, 0.11, 0.09, 0.01, 0.14, 0.03, 0.02, 0.0, 0.03, 0.01, 0.09, 0.11, 0.0, 0.13, 0.02, 0.14, 0.0, 0.06, 0.04, 0.18, 0.14, 0.01, 0.0], "other_optical_frequencies_cm-1": [100, 103, 111, 139, 156, 163, 176, 176, 206, 229, 235, 249, 266, 288, 293, 303, 314, 336, 394, 401, 456, 478, 542, 550, 593, 608, 617, 629, 906, 921, 957, 966, 1035, 1046, 1061, 1067], "highest_polar_longitudinal_frequency_cm-1": 1148}, "measured": ["Measured: refractive index 1.675 (sarcopside, at 589 nm, least principal value, natural mineral).", "Measured: refractive index 1.728 (sarcopside, at 589 nm, middle principal value, natural mineral)."], "structure": {"cell": {"a": 6.051, "b": 4.805, "c": 10.446, "beta": 90.87}, "sites": [["Fe", "2a", 0, 0, 0], ["Fe", "4e", 0.2645, 0.0166, 0.7175], ["P", "4e", 0.2382, 0.5654, 0.8992], ["O", "4e", 0.0286, 0.7104, 0.8375], ["O", "4e", 0.2204, 0.2472, 0.8968], ["O", "4e", 0.2479, 0.6817, 0.0362], ["O", "4e", 0.4282, 0.6723, 0.8166]], "relaxed_in": "r²SCAN+U (U = 2.5 eV on Fe)", "starting_structure": "a measured one from the Crystallography Open Database"}, "ground_state": {"method": "r²SCAN+U", "program": "dft", "energy_above_hull_meV_per_atom": 0, "magnetic_order": "ferrimagnetic", "kind_of_order_is_decided_in_this_method": false}, "notes_on_the_results": {"notes": ["Of the 4.22 that the ions add to the mean permittivity, 0.71 comes from the vibration at 266 cm⁻¹ (kinetic energy 48% Fe and 43% O), 0.65 from that at 245 cm⁻¹ (62% Fe and 35% O) and 0.45 from that at 250 cm⁻¹ (48% Fe and 43% O). The lowest vibration that adds 0.1 or more is at 170 cm⁻¹ (60% Fe, 30% O and 10% P), and adds 0.19. The polar vibrations' mean frequency, weighted by what each adds and taken over inverse squares, is 273 cm⁻¹. That leaves out those under 170 cm⁻¹, which together add only 0.08.", "The lowest optical vibration's kinetic energy is 47% Fe, 34% O and 19% P, and the highest one's 57% O and 43% P.", "The structure's symmetry forbids piezoelectricity.", "For comparison, the crystal was relaxed again and calculated wholly in PBEsol, with a U of 3.5 eV on Fe. Its volume there is 0.6% smaller. That gives a mean electronic permittivity of 3.39 and a static one of 7.89, with the lowest vibration at 79 cm⁻¹. That relaxation, and any run in PBEsol with phonons or Berry phases, count in this record's times, but not in its values.", "The remaining notes are on the crystal's structure and ground state.", "The magnetic order is undecided, since the lowest states are too close to rank with confidence."]}, "run_times": {"this_property": ["r²SCAN+U finite-difference Γ-point phonons with their ground state (26 atoms, 36 k-points, spin-polarised): 50 min on 16 vCPUs (AMD EPYC).", "r²SCAN+U single point with Berry-phase polarisation, 79 runs (26 atoms, 60 k-points, spin-polarised): 95 s to 4.2 min each on 16 vCPUs, summing to 3.1 h.", "HSE06 single point (26 atoms, 8 k-points, spin-polarised): 3.5 min on 16 vCPUs (AMD EPYC).", "HSE06 DFPT permittivity and Born charges with their ground state (26 atoms, 8 k-points, spin-polarised): 25 min on 16 vCPUs (Intel Xeon).", "PBEsol+U single point, 2 runs (26 atoms, 36 k-points, spin-polarised): 33 to 37 s each on 4 vCPUs (AMD EPYC).", "PBEsol+U single point (26 atoms, 120 k-points, spin-polarised): 62 s on 16 vCPUs (Intel Xeon).", "PBEsol+U search for the lowest filling of the orbitals (26 atoms, 8 k-points, spin-polarised, light settings): 38 s on 4 vCPUs (AMD EPYC).", "PBEsol+U relaxation (26 atoms, 36 k-points, spin-polarised, 6 steps): 22 s on 16 vCPUs (AMD EPYC).", "PBEsol+U single point with band energies, 2 runs (26 atoms, 120 k-points, spin-polarised): 28 s (bands at 5 k-points) and 47 s (bands at 92 k-points) on 16 vCPUs (AMD EPYC).", "PBEsol+U DFPT Γ-point phonons, permittivity and Born charges with their ground state (26 atoms, 36 k-points, spin-polarised): 1.8 h on 16 vCPUs (AMD EPYC).", "Together these used 100 vCPU-hours."]}}